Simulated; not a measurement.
{"formula": "C17H18BrO2P", "space_group": "P-1", "property": "refractive index and optical absorption", "method": {"name": "r²SCAN+rVV10 by independent particles, moved to HSE06's gap, without excitons, local fields, phonons or spin–orbit coupling", "program": "dft", "known_error": "In our tests on three crystals of molecules or rare-gas atoms the refractive index was 6 to 9% too high, partly because their relaxed cells are denser than the measured ones."}, "notes": ["Local fields, which are strong in a molecule or a molecular ion, would lower the index most along its bonds, and can halve the birefringence, though they hardly changed a carbonate's.", "The onsets rest on HSE06's gap, which is too narrow in such crystals, and leave out excitons, which lower a real edge and so take back much of that error, or reverse it. In our two tests, that gap lay 0.3 and 0.4 eV above the measured edge of absorption.", "Coordinates of k are in the reciprocal axes of the conventional cell.", "The remaining notes are on the crystal's structure and ground state.", "In a crystal of molecules, the gap in r²SCAN+rVV10 was typically 35 to 45% narrower than by G₀W₀ in our tests."], "values": {"refractive_index_at_long_wavelengths": 1.77, "electronic_permittivity": 3.14, "refractive_index_at_589_nm": 1.81, "refractive_index_at_589_nm_by_polarisation": {"at 21° from a": 1.74, "nearly perpendicular to the ac plane": 1.81, "at 20° from c": 1.89}, "birefringence_at_long_wavelengths": 0.132, "birefringence_at_589_nm": 0.149, "abbe_number": 27, "onset_of_direct_absorption_at_1_per_μm_eV": 4.86, "onset_above_band_gap_eV": 0.13, "onset_of_direct_absorption_at_10_per_μm_eV": 4.95, "direct_absorption_at_589_nm_per_μm": 0, "efficiency_of_an_ideal_solar_cell_0.5_μm_thick_by_direct_absorption_percent": 0.0}, "structure": {"cell": {"a": 8.233, "b": 8.173, "c": 11.436, "alpha": 95.92, "beta": 91.09, "gamma": 99.8}, "sites": [["C", "2i", 0.0052, 0.0669, 0.341], ["C", "2i", 0.0535, 0.9722, 0.14], ["C", "2i", 0.0816, 0.1558, 0.8606], ["C", "2i", 0.0972, 0.0846, 0.2406], ["C", "2i", 0.1304, 0.0606, 0.6598], ["C", "2i", 0.1675, 0.6554, 0.4342], ["C", "2i", 0.1742, 0.1717, 0.7605], ["C", "2i", 0.1723, 0.6324, 0.8917], ["C", "2i", 0.1874, 0.5403, 0.3397], ["C", "2i", 0.2212, 0.6337, 0.5466], ["C", "2i", 0.2594, 0.4016, 0.3581], ["C", "2i", 0.2948, 0.4971, 0.5652], ["C", "2i", 0.3134, 0.3806, 0.4713], ["C", "2i", 0.3595, 0.6837, 0.9039], ["C", "2i", 0.4111, 0.7638, 0.0293], ["C", "2i", 0.4123, 0.8132, 0.8197], ["C", "2i", 0.4504, 0.1607, 0.2408], ["H", "2i", 0.0383, 0.1539, 0.4193], ["H", "2i", 0.1178, 0.2405, 0.9397], ["H", "2i", 0.1239, 0.9872, 0.0615], ["H", "2i", 0.1108, 0.7621, 0.419], ["H", "2i", 0.1101, 0.7396, 0.9094], ["H", "2i", 0.1331, 0.5427, 0.9542], ["H", "2i", 0.1353, 0.5732, 0.8029], ["H", "2i", 0.148, 0.5576, 0.2514], ["H", "2i", 0.2033, 0.0708, 0.5821], ["H", "2i", 0.2071, 0.7243, 0.6202], ["H", "2i", 0.2812, 0.27, 0.7632], ["H", "2i", 0.3404, 0.4836, 0.6527], ["H", "2i", 0.3238, 0.8963, 0.8093], ["H", "2i", 0.3732, 0.2757, 0.4859], ["H", "2i", 0.3558, 0.6813, 0.0924], ["H", "2i", 0.3703, 0.884, 0.0468], ["H", "2i", 0.4548, 0.2163, 0.9586], ["H", "2i", 0.4575, 0.4393, 0.103], ["P", "2i", 0.2664, 0.2543, 0.2309], ["O", "2i", 0.2546, 0.3306, 0.1182], ["O", "2i", 0.424, 0.5347, 0.8775], ["Br", "2i", 0.4305, 0.9882, 0.3452]], "relaxed_in": "r²SCAN+rVV10", "starting_structure": "a measured one from the Crystallography Open Database"}, "ground_state": {"method": "r²SCAN+rVV10", "program": "dft", "energy_above_hull_meV_per_atom": 186, "magnetic_order": "none"}, "notes_on_the_results": {"notes": ["Every transition is moved up by 0.92 eV, which makes the least direct gap 4.86 eV, as in HSE06. The band gap in HSE06 is 4.74 eV, and without phonons nothing is absorbed between the two.", "The transition across r²SCAN+rVV10's least direct gap, at a point near k = (−0.12, 0.4, 0.22), is weak: its Kane energy 2|p|²/m is 0.21 eV, as a mean over polarisations. The first transition at that point whose mean Kane energy is 1 eV or more lies 0.61 eV higher. But absorption is strong just above that gap, so the transition across the least direct gap doesn't describe the edge.", "Some polarisation reaches 1 per μm at 4.86 eV, and at 4.99 eV all of them do, a spread of 0.13 eV. The first polarisation lies at 21° from c and the last at 50° from b, 88° apart.", "Up to 12 eV, the mean ε₂, smoothed by 0.1 eV, has a peak of 5.2 at 6.0 eV."]}, "run_times": {"this_property": ["HSE06 single point with band energies (78 atoms, 8 k-points, bands at 5 k-points): 65 s on 32 vCPUs (Intel Xeon).", "r²SCAN+rVV10 single point with independent-particle optics (78 atoms, 24 k-points, 12-point k-mesh for the optics, 295 bands, k·p interpolation between the k-points): 50 s on 16 vCPUs (Intel Xeon).", "r²SCAN+rVV10 single point with independent-particle optics (78 atoms, 24 k-points, 1 k-point for the optics, 116 empty bands): 54 s on 16 vCPUs (Intel Xeon).", "Together these used 62 vCPU-minutes."]}}